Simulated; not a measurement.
{"formula": "Ac5As2O10Cl", "space_group": "C2/m", "property": "electric field gradients and quadrupole couplings", "method": {"name": "r²SCAN", "program": "dft", "known_error": "In our tests on 74 crystals, 83 quadrupole couplings of various elements lay typically 10% from the measured ones, and within 25% four times in five, though small ones can be far off."}, "notes": ["The gradients are for atoms at rest. Vzz is the tensor's principal value of largest size. A coupling is the size of eQVzz/h, for the isotope's tabulated quadrupole moment Q (Stone, IAEA, INDC(NDS)-0833, 2021). A site's number counts its element's sites in the structure's order.", "The values leave out spin–orbit coupling.", "The remaining notes are on the crystal's structure and ground state.", "The gap in r²SCAN is typically 20 to 30% too narrow, by our tests."], "values": {"sites": {"Ac1": {"Vzz_1e21_V_per_m2": -18.0, "asymmetry": 0.66}, "Ac2": {"Vzz_1e21_V_per_m2": 29.5, "asymmetry": 0.4}, "Ac3": {"Vzz_1e21_V_per_m2": -27.5, "asymmetry": 0.59}, "As": {"Vzz_1e21_V_per_m2": -25.5, "asymmetry": 0.15, "isotope": "75As", "quadrupole_coupling_size_MHz": 192, "highest_NQR_line_MHz": 96.3}, "O1": {"Vzz_1e21_V_per_m2": 8.45, "asymmetry": 0.05, "isotope": "17O", "quadrupole_coupling_size_MHz": 5.23, "highest_NQR_line_MHz": 1.57}, "O2": {"Vzz_1e21_V_per_m2": -0.99, "asymmetry": 0.69, "isotope": "17O", "quadrupole_coupling_size_MHz": 0.613, "highest_NQR_line_MHz": 0.171}, "O3": {"Vzz_1e21_V_per_m2": 9.31, "asymmetry": 0.1, "isotope": "17O", "quadrupole_coupling_size_MHz": 5.76, "highest_NQR_line_MHz": 1.73}, "Cl": {"Vzz_1e21_V_per_m2": -3.3, "asymmetry": 0.77, "Vzz_axis": "along a", "isotope": "35Cl", "quadrupole_coupling_size_MHz": 6.51, "highest_NQR_line_MHz": 3.56}}}, "structure": {"cell": {"a": 13.208, "b": 5.905, "c": 9.631, "beta": 118.27}, "sites": [["Ac", "2a", 0, 0, 0], ["Ac", "4i", 0.246, 0, 0.8604], ["Ac", "4i", 0.4954, 0, 0.7035], ["As", "4i", 0.2191, 0, 0.3834], ["O", "4i", 0.3501, 0, 0.3758], ["O", "8j", 0.1197, 0.2555, 0.9179], ["O", "8j", 0.1444, 0.2282, 0.2518], ["Cl", "2c", 0, 0, 0.5]], "relaxed_in": "r²SCAN", "starting_structure": "a guess, made by putting other elements into another crystal's structure, and relaxing or resizing it with learned potentials"}, "ground_state": {"method": "r²SCAN", "program": "dft", "energy_above_hull_meV_per_atom": 0, "magnetic_order": "none"}, "notes_on_the_results": {"notes": ["By Löwdin's projections, Cl's p orbital along the axis of Vzz holds 1.86 electrons, and the two across it 1.80 each on average. These counts move charge from anions to cations, so they compare only between sites with like neighbours, and to about 0.03 electron. In our tests an imbalance of under 0.2 electron followed the gradient poorly.", "We haven't compared a gradient at Ac1, Ac2 and Ac3 with measurement, so the known error doesn't cover it."]}, "run_times": {"this_property": ["r²SCAN single point with electric field gradients (18 atoms, 120 k-points): 20 s on 16 vCPUs (Intel Xeon).", "r²SCAN single point (18 atoms, 120 k-points): 10 s on 16 vCPUs (AMD EPYC).", "Together these used 8.0 vCPU-minutes."]}}